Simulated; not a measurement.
{"material": "amorphous Sb₅₀Te₅₀", "family": "selector and phase-change alloys", "design": {"base": "Te", "second": "Sb", "second_percent": 50, "third": null, "third_percent": 0, "fourth": null, "fourth_percent": 0}, "nominal_atomic_percent": {"Sb": 50.0, "Te": 50.0}, "method": "One cell of this glass, which learned potentials quenched from the melt and DFT then relaxed. One cell's values scatter about the glass's. The melts were cooled under a load, which was chosen to bring six trial glasses near their measured densities. So fast a quench leaves more disorder than a real glass has, and the composition may really crystallise or unmix. VASP then calculated the cells in r²SCAN+rVV10 at one k-point, without spin. A cell counts as relaxed if no force is over 0.15 eV/Å. A learned potential proposes how the ions follow a strain or a field, and directions in which it slides are pinned. That can leave one cell's modulus a fifth too high. The moduli are Voigt's averages, an upper bound. Neighbours are counted within 0.4 Å of the sum of their covalent radii but not across four-membered rings, and their means are over the atoms. The mean bond length averages each kind of bond's median. The formation energy is from the elements' crystals and molecules, whose runs had their own cutoff and k-meshes, with no correction. The electrons' responses are plain r²SCAN's. The spectrum is of independent electrons on a finer mesh, with the empty bands raised by HSE06's shift. Tauc's line is fitted where α is 100,000 to 400,000 per cm. The index is at 1550 nm, from that spectrum alone. The index leaves out the defects' absorption, below the Tauc gap or under 0.25 eV in r²SCAN. A nearly gapless cell's index can be a fifth from the others'.", "check_against_measurements": {"summary": "Against measurements on chalcogenide films and glasses, this method's mean error, and its root-mean-square error in a change, were: density 3% low and 4% (32 cases, and 1 with no value); Young's modulus 14% low and 20% (32 cases); index 7% high and 11% (18 cases); dielectric constant κ 4% high and 24% (8 cases, and 2 with no value); Tauc gap 22% low and 29% (27 cases). Over amorphous materials of all sorts, they were 1% high and 2% for 50 bond lengths, and 1% high and 13% for 53 coordination numbers. Between like materials the Tauc gap did no better than predicting no change. There were too few cases to judge dielectric constant κ. No formation energy or thermal conductivity was compared.", "properties": {"density": {"bar": "met", "least_change_taken_as_resolved": "10%"}, "Young's modulus": {"bar": "missed, with an error in a change of 20%, against a bar of 13% and 44% for predicting no change", "least_change_taken_as_resolved": "22%"}, "refractive index": {"bar": "missed, with an error in a change of 11%, against a bar of 3.5% and 22% for predicting no change", "least_change_taken_as_resolved": "13%"}, "mean bond length": {"bar": "missed, with an error in a change of 2.7% among films, against a bar of 2% and 22% for predicting no change", "least_change_taken_as_resolved": "4%"}, "mean coordination number": {"bar": "missed, with an error in a change of 13% (15% among films), against a bar of 10% and 69% for predicting no change", "least_change_taken_as_resolved": "17%"}}, "failed": {"Tauc gap, between like materials": "an error in a change of 29%, against a bar of 9% and 24% for predicting no change"}}, "atoms_in_the_cell": {"Sb": 50, "Te": 50}, "density_g_per_cm3": 5.844, "youngs_modulus_gpa": 18.073, "mean_coordination": 2.62, "mean_bond_length_angstrom": 2.893, "formation_energy_ev_per_atom": 0.028, "refractive_index": 5.246, "tauc_gap_ev": 0.598, "bulk_modulus_gpa": 15.756, "shear_modulus_gpa": 6.904, "hse06_gap_between_levels_at_gamma_ev": 0.786, "failures": ["It gave no response to a field. The electrons didn't reach self-consistency."], "structure_from_the_learned_potential": {"cubic_cell_side_angstrom": 14.921, "positions_angstrom": {"Sb": [[5.174, 7.154, 12.102], [6.19, 14.433, 8.896], [7.651, 5.131, 12.471], [1.021, 12.536, 3.47], [1.196, 9.985, 0.146], [10.686, 0.221, 6.755], [2.534, 14.07, 7.248], [5.642, 3.093, 2.823], [4.098, 7.843, 6.771], [0.282, 10.739, 10.938], [10.097, 6.908, 14.055], [0.595, 6.535, 7.853], [7.085, 5.399, 8.295], [0.787, 8.375, 3.797], [6.598, 7.321, 1.455], [7.657, 3.436, 14.832], [0.624, 13.798, 13.479], [9.059, 8.367, 10.525], [14.711, 14.798, 9.606], [10.57, 3.701, 4.529], [4.986, 2.076, 5.543], [3.283, 5.244, 10.937], [3.377, 14.859, 4.493], [14.182, 6.984, 0.105], [7.992, 6.308, 5.6], [10.954, 2.543, 11.678], [11.166, 14.479, 3.406], [11.605, 3.671, 1.032], [0.491, 11.113, 7.243], [12.87, 8.798, 9.95], [7.19, 13.945, 3.375], [10.504, 9.101, 8.161], [4.357, 10.853, 10.334], [14.338, 14.475, 1.17], [9.094, 10.842, 0.433], [1.307, 7.336, 11.572], [2.881, 3.871, 2.393], [12.177, 6.154, 5.176], [13.473, 0.902, 7.101], [14.717, 2.853, 12.602], [12.824, 3.223, 8.696], [7.902, 10.925, 11.097], [2.307, 1.443, 0.954], [10.529, 13.972, 9.443], [10.462, 8.239, 3.517], [8.008, 14.433, 12.897], [12.362, 5.175, 13.652], [4.999, 10.756, 1.445], [10.016, 1.77, 14.446], [6.613, 8.176, 8.92]], "Te": [[6.083, 3.214, 10.98], [12.893, 2.199, 4.211], [2.951, 8.311, 1.867], [13.89, 11.423, 13.361], [9.362, 12.342, 4.28], [13.306, 0.166, 12.084], [14.175, 10.698, 2.137], [3.834, 1.192, 8.786], [4.962, 5.59, 14.515], [11.63, 8.679, 0.916], [11.577, 8.988, 12.446], [3.546, 9.385, 12.804], [2.152, 6.329, 5.269], [11.777, 10.345, 4.804], [7.202, 0.407, 6.031], [9.972, 2.941, 7.262], [2.464, 9.027, 8.839], [2.367, 1.652, 12.995], [5.6, 6.091, 4.037], [14.183, 2.402, 0.673], [7.71, 9.051, 6.391], [10.662, 6.331, 7.626], [5.009, 0.541, 1.358], [14.171, 4.471, 6.449], [13.978, 12.963, 5.494], [13.26, 12.085, 9.311], [5.218, 11.877, 4.021], [1.615, 2.204, 4.359], [7.957, 9.648, 2.937], [4.199, 5.205, 8.054], [13.877, 8.631, 6.609], [13.807, 6.141, 10.319], [11.682, 13.666, 0.674], [7.511, 9.047, 13.877], [2.788, 12.392, 0.479], [9.957, 5.038, 10.842], [9.087, 1.32, 2.652], [8.579, 12.147, 8.509], [8.956, 5.675, 1.665], [14.374, 5.822, 2.644], [1.407, 5.368, 13.692], [7.044, 12.833, 0.473], [2.428, 10.531, 5.116], [4.808, 12.322, 7.544], [5.743, 1.703, 13.443], [5.512, 13.483, 11.703], [8.743, 1.119, 10.384], [2.324, 12.831, 10.737], [0.685, 2.84, 9.662], [9.97, 12.265, 12.472]]}}, "structure_relaxed_by_dft": {"cubic_cell_side_angstrom": 15.244, "positions_angstrom": {"Sb": [[5.142, 7.136, 12.305], [6.305, 14.63, 9.06], [7.94, 5.347, 12.907], [1.01, 12.693, 3.785], [1.3, 10.261, 0.274], [11.091, 0.172, 7.01], [2.707, 14.237, 7.338], [5.494, 3.054, 2.904], [4.397, 7.461, 6.283], [0.155, 11.11, 11.277], [10.41, 7.326, 14.295], [0.612, 6.596, 8.0], [7.35, 5.451, 8.49], [0.839, 8.464, 3.898], [6.862, 7.563, 1.166], [7.887, 3.474, 15.12], [0.616, 14.265, 13.796], [9.247, 8.54, 10.815], [15.065, 15.011, 9.8], [10.677, 3.734, 4.757], [4.933, 1.978, 5.59], [2.965, 5.514, 11.271], [3.411, 15.02, 4.538], [14.199, 7.49, 0.269], [8.231, 6.57, 5.857], [11.072, 2.455, 11.85], [11.414, 14.827, 3.349], [11.856, 3.764, 0.886], [0.5, 11.09, 7.512], [13.128, 9.009, 10.114], [7.241, 14.46, 3.42], [10.736, 9.142, 8.452], [4.239, 10.892, 10.47], [14.656, 14.951, 1.141], [9.137, 11.262, 1.133], [1.222, 7.791, 11.727], [2.673, 3.738, 2.553], [12.28, 6.179, 5.457], [13.868, 0.903, 7.364], [15.129, 3.076, 12.682], [13.295, 3.264, 8.896], [8.13, 11.216, 11.167], [2.372, 1.452, 0.773], [10.75, 14.319, 9.764], [10.851, 8.44, 3.554], [8.075, 14.746, 13.101], [12.711, 5.503, 14.01], [5.085, 11.076, 1.508], [10.264, 1.855, 14.605], [6.787, 8.154, 9.374]], "Te": [[6.259, 3.655, 11.284], [13.038, 2.377, 4.303], [2.966, 8.508, 1.964], [14.274, 11.907, 13.761], [9.459, 12.763, 3.971], [13.742, 0.325, 12.298], [14.6, 10.814, 2.309], [3.925, 0.999, 8.936], [5.13, 5.785, 14.77], [11.852, 9.118, 0.872], [12.238, 9.272, 12.772], [3.645, 9.431, 13.036], [2.101, 6.183, 5.26], [12.032, 10.582, 4.818], [7.291, 0.519, 6.097], [10.264, 2.832, 7.496], [2.541, 9.148, 8.946], [2.453, 1.932, 13.171], [5.879, 6.12, 4.235], [14.497, 2.519, 0.495], [7.523, 9.162, 6.786], [10.91, 6.374, 7.941], [5.122, 0.733, 1.168], [14.409, 4.545, 6.564], [14.325, 13.094, 5.808], [13.515, 12.524, 9.594], [5.481, 12.031, 4.09], [1.437, 1.896, 4.344], [8.154, 9.548, 3.226], [4.572, 5.207, 8.017], [14.242, 8.68, 6.796], [14.088, 6.39, 10.443], [12.044, 14.009, 0.674], [7.844, 9.331, 14.401], [2.845, 12.662, 0.696], [10.282, 5.061, 11.289], [9.315, 1.332, 2.65], [8.933, 12.446, 8.655], [9.21, 5.855, 1.471], [14.528, 6.221, 2.727], [1.441, 5.654, 13.718], [7.054, 13.044, 0.515], [2.485, 10.874, 5.466], [4.938, 12.486, 7.737], [5.889, 1.957, 13.595], [5.723, 13.743, 11.828], [8.8, 1.07, 10.666], [2.341, 12.936, 11.057], [0.824, 2.897, 9.789], [10.017, 12.533, 12.736]]}}, "run_times": ["melt and quench on a learned NEP in LAMMPS, and an anneal on PET-MAD-S 1.6, 6 runs (100 atoms): 1,160 to 1,489 s each on 4 vCPUs (AMD EPYC).", "r²SCAN+rVV10 relaxation in VASP, 5 runs (100 atoms): 1,075 to 2,016 s each on 16 vCPUs (AMD EPYC, Intel Xeon).", "a step, with no result, 3 runs: 138 to 17,177 s each on 16 vCPUs (AMD EPYC, Intel Xeon).", "r²SCAN+rVV10 elastic constants in VASP, 5 runs (100 atoms): 1,208 to 2,444 s each on 16 vCPUs (AMD EPYC, Intel Xeon).", "HSE06 levels in VASP, 3 runs (100 atoms): 162 to 246 s each on 16 vCPUs (AMD EPYC, Intel Xeon).", "r²SCAN optical spectrum in VASP, 3 runs (100 atoms): 388 to 1,022 s each on 16 vCPUs (AMD EPYC, Intel Xeon)."]}